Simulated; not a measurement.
{"formula": "BiCuPtS3", "space_group": "P2_12_12_1", "property": "relaxed structure and formation energy", "method": {"name": "r²SCAN", "program": "dft", "known_error": "On compounds other than oxides and halides in our tests, it missed measured formation enthalpies by 0.06 eV per atom and volumes by 1.6% on average. Its competing phases and elements may have used any of our builds. Put on one zero, their energies agreed within 0.13 meV per atom in nine of ten, but about one magnetic run in fifty ended in another state."}, "notes": ["A learned potential took the relaxation's first steps, and DFT finished it. No distortion of lower symmetry was looked for, except any that an order of spins or orbitals brings, so the crystal may be unstable against one.", "The values with spin–orbit coupling rest on a further run, with no atom moved. All the others leave it out. In our tests on four compounds of Pb, formation energies lay 0.12 eV per atom below measured enthalpies on average without the coupling, and 0.03 below with it.", "The hull is built from a list of measured and predicted phases of these elements, in the same method. Most of those were relaxed by a learned potential and then loosely by DFT, which in a few left the potential's cell as it was.", "In our tests the cohesive energies of 22 transition metals missed by 0.4 eV per atom on average, and a compound carries its elements' errors in proportion.", "Without spin–orbit coupling, which lowers free atoms of Tl, Pb, Bi and Po, the cohesive energy is too high.", "A label such as S1 counts that element's sites, in the structure's order.", "Our list of phases has no other structure of this formula, so none was compared.", "Its band edges weren't searched for again with spin–orbit coupling, so its gap with that may be too wide. Its two gaps alone don't show whether spin–orbit coupling has inverted the bands.", "r²SCAN puts Cu's and Ag's filled d levels too high, so such a compound's gap is typically 0.6 to 1.1 eV too narrow, and can close.", "With spin–orbit coupling a gap in r²SCAN is usually too narrow, unless the bands are inverted, so it needn't be nearer the real one than the gap without."], "caution": "Some of these results are doubtful; see the notes after them.", "values": {"formation_energy_eV_per_atom": -0.466, "energy_above_hull_meV_per_atom": 0, "cohesive_energy_eV_per_atom": 3.92, "band_gap_eV": 0.68, "gap_is_direct": false, "least_direct_gap_eV": 0.73, "density_g_per_cm3": 7.72, "volume_Å3_per_atom": 20.22, "magnetic_order": "none", "formation_energy_with_spin_orbit_eV_per_atom": -0.419, "band_gap_with_spin_orbit_eV": 0.47, "least_direct_gap_with_spin_orbit_eV": 0.5, "dimensions_of_bonding": 3, "is_polar": false, "nearest_neighbours_Å": {"Cu–S": 2.27, "Pt–S": 2.34, "Bi–S": 2.68}, "neighbours": {"Bi": "4 S at 2.68 to 2.88 Å and 2 Pt at 3.16 and 3.21 Å [BiS₄, all to one side, with angles of 75 to 155°]", "Cu": "4 S (2 at 2.27, 1 at 2.28 and 1 at 2.29 Å) [CuS₄ tetrahedron, angles 101 to 118°]", "Pt": "4 S (1 at 2.34, 2 at 2.35 and 1 at 2.36 Å) and 2 Bi at 3.16 and 3.21 Å [PtS₄ square]", "S1": "2 Cu at 2.27 and 2.28 Å, 1 Pt at 2.35 Å and 1 Bi at 2.70 Å", "S2": "1 Cu at 2.27 Å, 1 Pt at 2.36 Å (Cu–S–Pt 115°) and 2 Bi at 2.68 and 2.88 Å", "S3": "1 Cu at 2.29 Å, 2 Pt at 2.34 and 2.35 Å and 1 Bi at 2.72 Å"}, "shortest_distances_of_other_pairs_Å": {"Cu–Cu": 3.56, "Bi–Cu": 3.6, "Cu–Pt": 3.86, "Pt–Pt": 3.88}, "lowest_mixture_of_other_formulas": [{"formula": "BiCuS2", "space_group": "Pnma", "share_of_atoms": 0.667, "formation_energy_eV_per_atom": -0.361, "structure_is_from": "the Materials Project"}, {"formula": "PtS", "space_group": "P4_2/mmc", "share_of_atoms": 0.333, "formation_energy_eV_per_atom": -0.546, "structure_is_from": "the Materials Project"}], "energy_above_that_mixture_meV_per_atom": -44}, "measured": ["Measured: volume 20.32 Å³/atom (diffraction)."], "structure": {"cell": {"a": 4.951, "b": 7.755, "c": 12.642}, "sites": [["Bi", "4a", 0.0901, 0.1191, 0.1307], ["Cu", "4a", 0.0226, 0.119, 0.4389], ["Pt", "4a", 0.0049, 0.6324, 0.7496], ["S", "4a", 0.2342, 0.6357, 0.9127], ["S", "4a", 0.2392, 0.1266, 0.9109], ["S", "4a", 0.2379, 0.3809, 0.704]], "relaxed_in": "r²SCAN", "before_relaxation": {"source": "a calculated one from the Materials Project", "space_group": "P2_12_12_1", "cell": {"a": 4.95, "b": 7.739, "c": 12.625}, "sites": [["Bi", "4a", 0.0936, 0.1162, 0.1316], ["Cu", "4a", 0.0266, 0.1149, 0.4412], ["Pt", "4a", 0.0051, 0.6356, 0.7492], ["S", "4a", 0.2341, 0.6387, 0.9124], ["S", "4a", 0.2393, 0.1307, 0.9113], ["S", "4a", 0.2393, 0.384, 0.703]]}}, "notes_on_the_results": {"notes": ["With a gap as narrow as this crystal's, r²SCAN can put the wrong valley lowest, as it does in Ge.", "Through its 4 S, Bi shares edges with 2 Pt, and corners with 2 Bi (Bi–S–Bi 112°), 5 Cu and 1 Pt. Through its 4 S, Cu shares corners with 5 Bi, 2 Cu (Cu–S–Cu 103°) and 5 Pt. Through its 4 S, Pt shares edges with 2 Bi, and corners with 1 Bi, 5 Cu and 2 Pt (Pt–S–Pt 112°).", "The formation energy is relative to rhombohedral Bi, fcc Cu, fcc Pt and orthorhombic S₈.", "The relaxed crystal is itself among the listed phases, one from the Materials Project, and the Materials Project or the COD lists a sample in its space group.", "No moments survive from a start with parallel spins.", "The band gap is indirect, from Γ to a point near k = (0.29, 0, 0). The least direct gap lies at a point near k = (0.26, 0, 0). Here k is in the reciprocal axes of the conventional cell."]}, "run_times": {"relaxation_and_ground_state": ["The learned potential PET-MAD, first guess at the structure, which DFT may not use (24 atoms): 13 s on 4 vCPUs (AMD EPYC).", "r²SCAN single point, 2 runs (24 atoms): 61 s (30 k-points) and 2.0 min (24 k-points, spin-polarised) on 4 vCPUs (AMD EPYC).", "r²SCAN single point, 2 runs (24 atoms, 96 k-points): 21 to 23 s each on 16 vCPUs (AMD EPYC).", "r²SCAN relaxation (24 atoms, 40 k-points, 7 steps): 40 s on 16 vCPUs (AMD EPYC).", "r²SCAN single point with band energies, 2 runs (24 atoms, 48 k-points): 27 s (bands at 19 k-points) and 50 s (bands at 84 k-points) on 16 vCPUs (AMD EPYC).", "r²SCAN single point with band energies (24 atoms, 48 k-points, bands at 7 k-points): 81 s on 4 vCPUs (AMD EPYC).", "r²SCAN+SOC single point with band energies (24 atoms, 30 k-points, bands at 14 k-points): 55 s on 16 vCPUs (AMD EPYC).", "Together these used 76 vCPU-minutes."]}}